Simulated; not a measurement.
{"formula": "LiAgYCl5", "space_group": "C2/c", "property": "Bader charges", "method": {"name": "r²SCAN+rVV10, with Bader's analysis of the density", "program": "our DFT code", "known_error": "In our tests on over 100 crystals, our DFT code's and VASP's mean charges of an element differed by 0.01 e in the median, and by about 0.3 e at most, in perchlorates, where our DFT code's match a calculation with all the electrons."}, "notes": ["A Bader charge is not an oxidation state: in a salt it's usually smaller, and in an alloy it also counts how the atoms share the space.", "Our own script averages the atoms' charges, and gives any maximum of the density on a bond between two like atoms of a non-metal or metalloid to those atoms.", "The remaining notes are on the crystal's structure and ground state.", "r²SCAN+rVV10 puts Cu's and Ag's filled d levels too high, so such a compound's gap is typically 1 to 2 eV too narrow, and can close."], "values": {"mean_charges_e": {"Li": 0.91, "Ag": 0.6, "Y": 2.19, "Cl": -0.74}, "mean_basin_volumes_Å3": {"Li": 3.7, "Ag": 21.9, "Y": 13.8, "Cl": 31.9}}, "structure": {"cell": {"a": 7.195, "b": 12.352, "c": 9.533, "beta": 110.02}, "sites": [["Li", "4e", 0, 0.285, 0.25], ["Ag", "4e", 0, 0.5623, 0.25], ["Y", "4a", 0, 0, 0], ["Cl", "4e", 0, 0.9082, 0.25], ["Cl", "8f", 0.1551, 0.404, 0.4548], ["Cl", "8f", 0.1819, 0.173, 0.1427]], "relaxed_in": "r²SCAN+rVV10", "starting_structure": "a calculated one from the Alexandria database"}, "ground_state": {"method": "r²SCAN+rVV10", "program": "our DFT code", "energy_above_hull_meV_per_atom": 46, "magnetic_order": "none"}, "run_times": {"this_property": ["Our DFT code, r²SCAN+rVV10 single point with Bader charges (16 atoms, 96 k-points): 17 s on 16 vCPUs (Intel Xeon)."]}}